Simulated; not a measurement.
{"formula": "Cu2(SO4)3", "space_group": "C2/c", "property": "orbital make-up of the electronic states", "method": {"name": "r²SCAN, with Löwdin's projections of the states", "program": "our DFT code", "known_error": "In our tests on 61 crystals, our DFT code and VASP agreed within 0.05 eV on a centre and 1 point on a share nine times in ten, but another choice of orbitals often changes a share by 10 to 60% of itself, and typically moves a centre by 0.1 eV, or by 0.3 for an early metal's d and 0.7 for a metal's p."}, "notes": ["Our DFT code projects the states on free atoms' orbitals, made orthogonal by Löwdin's method, and our own script averages over energy, so counts and shares are approximate.", "A shell's centre is the mean energy of the middle 80% of its filled states, over all its element's atoms, and its marks are the means around their 10% and 90% points. Its count includes its share of the bonds, so a formally empty shell has one too.", "What a shell has below the lowest energy that is counted, as in the 2s bands of N, O and F, is left out, so its count can be short.", "Energies are from the valence-band top, and states are counted down to −12 eV. A shell may have gaps between its marks, so its centre is a mean and needn't be a level. Weight in a distant band can pull a mark far out, and the centre too.", "The shares of the highest filled and the lowest empty state are means over any states that are degenerate with them. Those within 0.3 eV can differ, since a flatter band nearby can outweigh that state.", "The rest of the states lies in shells that aren't named, such as most elements' outer s, or in no orbital, as between the atoms. Most metals' empty p shells aren't projected on, so their neighbours' counts and shares take in part of that weight.", "The remaining notes are on the crystal's structure and ground state.", "In our tests on oxides and fluorides of Cu or Ag that is beyond divalent, the gap in r²SCAN was typically 45 to 65% narrower than HSE06's, which may itself be too wide."], "values": {"filled_shells": {"Cu 3d": {"electrons_per_atom": 9.1, "centre_eV": -2.18, "lower_mark_eV": -5.0, "upper_mark_eV": -0.6}, "S 3p": {"electrons_per_atom": 1.2, "centre_eV": -6.04, "lower_mark_eV": -7.6, "upper_mark_eV": -2.6}, "O 2p": {"electrons_per_atom": 4.8, "centre_eV": -2.99, "lower_mark_eV": -7.4, "upper_mark_eV": -0.3}}, "shares_within_0.3_eV_of_the_valence_band_top_percent": {"O 2p": 83, "Cu 3d": 15, "the rest": 2}, "shares_within_0.3_eV_of_the_conduction_band_bottom_percent": {"O 2p": 57, "Cu 3d": 37, "S 3p": 1, "the rest": 5}, "shares_of_the_highest_filled_state_percent": {"O 2p": 85, "Cu 3d": 13, "the rest": 2}, "shares_of_the_lowest_empty_state_percent": {"O 2p": 59, "Cu 3d": 34, "S 3p": 1, "the rest": 5}}, "structure": {"cell": {"a": 13.57, "b": 8.125, "c": 9.406, "beta": 124.6}, "sites": [["Cu", "8f", 0.1168, 0.2457, 0.043], ["S", "4e", 0, 0.4857, 0.25], ["S", "8f", 0.1421, 0.1046, 0.6568], ["O", "8f", 0.0193, 0.1308, 0.6201], ["O", "8f", 0.0588, 0.3932, 0.187], ["O", "8f", 0.0992, 0.4088, 0.891], ["O", "8f", 0.1543, 0.1567, 0.5235], ["O", "8f", 0.1677, 0.0755, 0.2037], ["O", "8f", 0.2213, 0.1873, 0.8283]], "relaxed_in": "r²SCAN", "starting_structure": "a calculated one from the Alexandria database"}, "ground_state": {"method": "r²SCAN", "program": "our DFT code", "energy_above_hull_meV_per_atom": 94, "magnetic_order": "none"}, "notes_on_the_results": {"notes": ["The remaining notes are on the crystal's structure and ground state.", "Another structure of this formula, one from the Materials Project in space group R-3, lies 56 meV per atom below the crystal."]}, "run_times": {"this_property": ["Our DFT code, r²SCAN single point with density of states (34 atoms, 5×5×5 k-mesh, 9×9×9 k-mesh for the density of states): 2.5 min on 16 vCPUs (Intel Xeon)."]}}